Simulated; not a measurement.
{"formula": "CaGeSiO5", "space_group": "C2/c", "property": "surface energy and band edges", "of": {"face": "(0 1 1)", "termination": "2 O, with O at 0.14 Å beneath it as cut"}, "method": {"name": "r²SCAN on a slab", "program": "dft"}, "notes": ["The slab is bare and stoichiometric. A learned potential (PET-OMat) chose its cut and starting positions, from which r²SCAN relaxed it, with its middle held.", "The remaining notes are on the crystal's structure and ground state.", "The gap in r²SCAN is typically 20 to 30% too narrow, by our tests."], "caution": "Some of these results are doubtful; see the notes after them.", "values": {"surface_energy_J_per_m2": null, "ionisation_energy_eV": null, "electron_affinity_eV": null}, "structure": {"cell": {"a": 6.483, "b": 8.606, "c": 6.767, "beta": 113.52}, "sites": [["Ca", "4e", 0, 0.3326, 0.25], ["Ge", "4a", 0, 0, 0], ["Si", "4e", 0, 0.6843, 0.25], ["O", "4e", 0, 0.0714, 0.25], ["O", "8f", 0.1014, 0.2063, 0.6121], ["O", "8f", 0.1887, 0.433, 0.9148]], "relaxed_in": "r²SCAN", "starting_structure": "a calculated one from the Open Quantum Materials Database", "slab": {"atoms": 80, "thickness_A": 12.6, "surface_cell": {"a": 6.48, "b": 10.95, "gamma": 104.3}}}, "ground_state": {"method": "r²SCAN", "program": "dft", "energy_above_hull_meV_per_atom": 0, "magnetic_order": "none"}, "notes_on_the_results": {"notes": ["More than 3.5 Å below the face, neighbouring atoms move 0.5 Å against each other as the slab relaxes, so it may no longer be a piece of this crystal. So its figures are unreliable, and none is given as a value.", "The cut breaks 8.7 Ca–O (2.39 to 2.52 Å), 5.8 Ge–O (1.80 to 1.94 Å) and 2.9 Si–O (1.63 Å) bonds per nm², besides 2.9 Ca–O (3.10 Å) contacts, for the two new faces together."], "on_the_method": {"known_error": "None applies, since it gives no value."}}, "run_times": {"this_property": ["The learned potential PET-OMat, first guess at the structure, which DFT may not use (16 atoms): 11 s on 4 vCPUs (AMD EPYC).", "The learned potential PET-OMat, screening and relaxations of candidate slabs, 3 runs (at most 128 atoms): from 2.0 min (1 face) to 18 min (15 faces) on 16 vCPUs, summing to 24 min.", "r²SCAN relaxation in a fixed cell, 7 runs (cell with vacuum): from 16 s (48 atoms, 9 k-points, 6 steps) to 53 s (112 atoms, 6 k-points, 9 steps) on 16 vCPUs (AMD EPYC), summing to 4.1 min.", "r²SCAN single point, 9 runs (cell with vacuum): from 10 s (48 atoms, 6 k-points) to 44 s (112 atoms, 8 k-points) on 16 vCPUs, summing to 3.4 min.", "r²SCAN single point, 4 runs: from 10 s (16 atoms, 81 k-points) to 26 s (64 atoms, 4 k-points, cell with vacuum) on 4 vCPUs (AMD EPYC), summing to 62 s.", "r²SCAN single point with band energies, 3 runs (cell with vacuum): from 68 s (96 atoms, 9 k-points, bands at 16 k-points) to 87 s (112 atoms, 8 k-points, bands at 17 k-points) on 16 vCPUs, summing to 4.0 min.", "r²SCAN single point with band energies, 2 runs (16 atoms, bands at 1 k-point): 7 s (30 k-points) and 11 s (45 k-points) on 4 vCPUs (AMD EPYC).", "HSE06 single point with band energies (16 atoms, 30 k-points, bands at 1 k-point): 8 s on 16 vCPUs (AMD EPYC).", "HSE06 single point, 3 runs (cell with vacuum): from 38 s (48 atoms, 6 k-points) to 60 s (80 atoms, 4 k-points) on 16 vCPUs (AMD EPYC), summing to 2.4 min.", "Together these used 10 vCPU-hours.", "These runs were for 4 cuts of its faces together."]}}